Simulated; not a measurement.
{"formula": "Mg2RhIr5B2", "space_group": "P4/mbm", "property": "magnetic ordering temperature, exchange couplings and magnons", "method": {"name": "r²SCAN linear response, with a classical Monte Carlo", "program": "The DFT code and UppASD 6.0.2"}, "notes": ["The spins are turned slightly, with all the electrons free to relax, and the energy is mapped on E = −Σ J e·e over pairs of unit vectors, so a positive J favours parallel spins.", "The Curie–Weiss temperature is much rougher than an ordering temperature, and can have the wrong sign where couplings compete.", "A coupling's neighbours are the number of such pairs that an atom of its first site has, on average.", "The values leave out spin–orbit coupling.", "The remaining notes are on the crystal's structure and ground state.", "The magnetic orders were compared without spin–orbit coupling, which is strong on Rh, and can change which is lowest.", "r²SCAN can give a metal moments that are too large, or that the real one lacks, and can choose the wrong order."], "caution": "Some of these results are doubtful; see the notes after them.", "values": {"neel_temperature_K": 79, "mean_field_temperature_K": 208, "curie_weiss_temperature_K": 186, "model_keeps_the_order": true, "magnon_bandwidth_meV": 241, "mean_spins_with_what_they_induce_μB": {"Rh": 1.01}, "chief_couplings": [{"pair": "Rh–Rh", "distance_Å": 2.9, "neighbours": 2, "spins": "parallel", "J_meV": 29.6}, {"pair": "Rh–Rh", "distance_Å": 5.81, "neighbours": 2, "spins": "parallel", "J_meV": -8.0}, {"pair": "Rh–Rh", "distance_Å": 6.74, "neighbours": 4, "spins": "opposed", "J_meV": -0.8}, {"pair": "Rh–Rh", "distance_Å": 7.34, "neighbours": 8, "spins": "opposed", "J_meV": 0.4}, {"pair": "Rh–Rh", "distance_Å": 8.9, "neighbours": 8, "spins": "opposed", "J_meV": -0.48}, {"pair": "Rh–Rh", "distance_Å": 11.62, "neighbours": 2, "spins": "parallel", "J_meV": 5.3}, {"pair": "Rh–Rh", "distance_Å": 17.42, "neighbours": 2, "spins": "parallel", "J_meV": -2.1}]}, "structure": {"cell": {"a": 9.536, "c": 2.904}, "sites": [["Mg", "4g", 0.1776, 0.6776, 0], ["Rh", "2a", 0, 0, 0], ["Ir", "2c", 0, 0.5, 0.5], ["Ir", "8j", 0.072, 0.2212, 0.5], ["B", "4g", 0.3766, 0.8766, 0]], "relaxed_in": "r²SCAN", "starting_structure": "a calculated one from the Alexandria database"}, "ground_state": {"method": "r²SCAN", "program": "dft", "energy_above_hull_meV_per_atom": 51, "magnetic_order": "antiferromagnetic", "kind_of_order_is_decided_in_this_method": false}, "notes_on_the_results": {"notes": ["In this calculation it is a metal.", "All of one atom's couplings add up to: Rh +53.8 meV. In such a sum each counts as positive where it favours this order. The model fades them out between 12 and 24 Å, and each sum is of the faded ones, though the chief couplings are given whole. In the model, parallel spins lie 2.9 meV per spin above this order, with the structure held.", "In the model this order is stable against every small turn, so no spiral, canting or other order lies lower.", "Moments this small change their size as they turn, which the model leaves out, so the temperatures may be wrong by a factor of two or more. Couplings that oppose this order cancel 33% of those that favour it. The Monte Carlo's figure is sensitive to errors in that share.", "The magnons are from linear spin-wave theory without anisotropy, and long waves travel at 15 km/s in the fastest direction and 6.3 in the slowest. But the long waves depend too much on distant couplings for that to be given as a value. The higher magnons would be broadened by the electrons' spin flips. The model holds these small moments at a fixed size, so its magnons may be far off.", "The response is on a k-mesh of 324 points, with a smearing of 0.1 eV.", "A metal's distant couplings converge slowly. In our test on 142 metals of up to 16 atoms, by the force theorem, a k-mesh 1.5 times as fine, with the couplings faded out by 36 Å, changed the mean-field temperature by a median 1%. It changed those stiffnesses and magnon speeds that we would give as values by a median 3%, and one in ten by over 14%, and it reversed the order's stability against small turns in 9 of the metals.", "The remaining notes are on the crystal's structure and ground state.", "The magnetic order is undecided, since the lowest states are too close to rank with confidence."]}, "run_times": {"this_property": ["r²SCAN single point (20 atoms, 81 k-points, spin-polarised, light settings): 26 s on 4 vCPUs (Intel Xeon).", "r²SCAN single point with exchange couplings (20 atoms, 324 k-points, spin-polarised): 11 min on 16 vCPUs (Intel Xeon).", "UppASD, classical Heisenberg Monte Carlo temperature scan with the model's ground state and spin waves (2 spins and 428 couplings per cell, supercells of some thousands of spins): 4.7 min on 2 vCPUs (AMD EPYC).", "Together these used 3.2 vCPU-hours."]}}